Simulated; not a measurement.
{"formula": "Ho5Ge3C", "space_group": "P6_3/mcm", "property": "orbital make-up of the electronic states", "method": {"name": "r²SCAN, with Löwdin's projections of the states", "program": "our DFT code", "known_error": "In our tests on 61 crystals, our DFT code and VASP agreed within 0.05 eV on a centre and 1 point on a share nine times in ten, but another choice of orbitals often changes a share by 10 to 60% of itself, and typically moves a centre by 0.1 eV, or by 0.3 for an early metal's d and 0.7 for a metal's p."}, "notes": ["Our DFT code projects the states on free atoms' orbitals, made orthogonal by Löwdin's method, and our own script averages over energy, so counts and shares are approximate.", "A shell's centre is the mean energy of the middle 80% of its filled states, over all its element's atoms, and its marks are the means around their 10% and 90% points. Its count includes its share of the bonds, so a formally empty shell has one too.", "Energies are from the Fermi level, and states are counted down to −17 eV. A shell may have gaps between its marks, so its centre is a mean and needn't be a level. Weight in a distant band can pull a mark far out, and the centre too.", "Densities of states are of both spins, and are converged to about 5%, except beside narrow peaks and in dips. Those at the Fermi level are averaged over about 0.1 eV, so beside a steep edge they take in its tail.", "The rest of the states lies in shells that aren't named, such as most elements' outer s, or in no orbital, as between the atoms. Most metals' empty p shells aren't projected on, so their neighbours' counts and shares take in part of that weight.", "The d shell of Ho is wide enough to take in part of the neighbours' states, so its weight in the filled states and at the Fermi level can be too high.", "The remaining notes are on the crystal's structure and ground state.", "Ho is calculated as trivalent, with its 4f electrons held in the core, so their moment and levels are left out. Its PAW file is pslibrary's, regenerated with an added f projector that was set by agreement with VASP."], "values": {"filled_shells": {"Ho 5d": {"electrons_per_atom": 2.0, "centre_eV": null, "lower_mark_eV": null, "upper_mark_eV": -0.4}, "Ge 4s": {"electrons_per_atom": 1.4, "centre_eV": -8.1, "lower_mark_eV": -8.8, "upper_mark_eV": -6.2}, "Ge 4p": {"electrons_per_atom": 3.2, "centre_eV": -1.86, "lower_mark_eV": -3.5, "upper_mark_eV": -0.5}, "C 2p": {"electrons_per_atom": 3.3, "centre_eV": -1.75, "lower_mark_eV": -3.2, "upper_mark_eV": -0.6}}, "states_at_the_fermi_level_per_eV_per_atom": 0.71, "mean_states_per_eV_per_atom_in_ranges_from_the_fermi_level": {"−1.5 to 0 eV": 0.65, "−0.3 to 0 eV": 0.64, "0 to 0.3 eV": 0.37, "0 to 1.5 eV": 0.43}, "shares_at_the_fermi_level_percent": {"Ho 5d": 53, "Ge 4p": 31, "C 2p": 12, "the rest": 3}, "states_at_the_fermi_level_per_eV_per_atom_of_its_element": {"Ho 5d": 0.68, "Ge 4s": 0.007, "Ge 4p": 0.66, "C 2p": 0.76}}, "structure": {"cell": {"a": 8.404, "c": 6.45}, "sites": [["Ho", "4d", "1/3", "2/3", 0], ["Ho", "6g", 0.2201, 0, 0.25], ["Ge", "6g", 0.5895, 0, 0.25], ["C", "2b", 0, 0, 0]], "relaxed_in": "r²SCAN", "starting_structure": "a calculated one from the Materials Project"}, "ground_state": {"method": "r²SCAN", "program": "our DFT code", "energy_above_hull_meV_per_atom": 14, "magnetic_order_without_4f_moments": "none"}, "notes_on_the_results": {"notes": ["Part of Ho 5d lies far down, among the s bands, which pull its lower mark down to −7.7 eV, and can pull its centre too, which comes out at −2.34 eV, so neither is given as a value.", "Within 1.5 eV of the Fermi level the density of states, per eV and atom and averaged over about 0.1 eV, is highest (1.00) at −1.25 eV. It stays above half of that from −2.38 to −0.58 eV, which reaches beyond those 1.5 eV. Within 1.5 eV of the Fermi level it is lowest (0.12) at +0.25 eV."]}, "run_times": {"this_property": ["Our DFT code, r²SCAN single point with density of states (18 atoms, 150 k-points, 810-point k-mesh for the density of states): 27 s on 16 vCPUs (AMD EPYC)."]}}